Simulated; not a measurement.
{"formula": "CsEuInTe3", "space_group": "Cmcm", "property": "altermagnetism and spin splitting", "method": {"name": "r²SCAN+rVV10", "program": "The DFT code and BoltzTraP2 26.3.1", "known_error": "Its classing of a given order agreed with a second analysis for all 137 antiferromagnets in our tests, and r²SCAN overstated the largest splitting by 40% in the one metal that we set against photoemission (Yang et al., arXiv:2405.12575)."}, "notes": ["These values belong to the calculated collinear order, which may well not be the real one, and another order would have others.", "The remaining notes are on the crystal's structure and ground state.", "r²SCAN can make the volume of a compound of divalent Eu 5% too small."], "caution": "The crystal's structure or ground state is in some doubt; see the notes after the results.", "structure": {"cell": {"a": 4.653, "b": 16.752, "c": 12.318}, "sites": [["Cs", "4c", 0, 0.2554, 0.25], ["Eu", "4a", 0, 0, 0], ["In", "4c", 0, 0.5423, 0.25], ["Te", "4c", 0, 0.9375, 0.25], ["Te", "8f", 0, 0.3694, 0.5605]], "relaxed_in": "r²SCAN+rVV10", "starting_structure": "a calculated one from the Open Quantum Materials Database"}, "values": {"is_altermagnet": true, "largest_spin_moment_within_a_sphere_μB": 6.86, "wave_type": "d", "mean_splitting_in_the_top_1_eV_of_filled_states_eV": 0.0, "mean_splitting_in_the_bottom_1_eV_of_empty_states_eV": 0.011, "largest_splitting_in_those_filled_states_eV": 0.024, "largest_spin_polarisation_of_a_current_percent": 8, "is_clearly_below_other_sorts_of_order": false, "best_other_order_less_best_altermagnet_meV_per_magnetic_atom": null}, "ground_state": {"method": "r²SCAN+rVV10", "program": "dft", "energy_above_hull_meV_per_atom": 35, "magnetic_order": "antiferromagnetic", "kind_of_order_is_decided_in_this_method": false}, "notes_on_the_results": {"notes": ["In the calculated order, spins are parallel out to 4.65 Å, and opposed in all of the Eu–Eu pairs at 6.16 Å and in all at 7.72 Å. The real crystal's pattern can be another.", "It is an altermagnet, of d-wave type. No translation or inversion takes one spin's atoms to the other's, but a twofold rotation does. So the two spins' bands are split, with a sign that changes across two surfaces through Γ. Of the orders that were searched, the best that isn't an altermagnet came out no higher than it. That compares the best order of each sort on the structure and k-points of the search's rougher runs, and so leaves out what each gains by relaxing. An order that alternates from cell to cell is no altermagnet. For each of the 5 distinct ways to double the cell, the one that is most like this order was also run, with no atom moved from this order's own relaxed structure. The lowest of those, which alternates across the (010) planes, lies within 4 meV per Eu of it, which is too close to rank.", "The splittings leave out spin–orbit coupling, and are between each band and the same band of the other spin at its k-point. A mean splitting is over a mesh of 251 k-points that is skewed to keep off the planes where symmetry allows no splitting. The largest splitting found in the top 1 eV of the filled states is 0.024 eV, between −0.06 and −0.04 eV from the Fermi level, at a point near k = (0, 0.67, 0.25). Bands are paired in order of energy, which understates a splitting where they cross. By BoltzTraP2, at 300 K and with one relaxation time for both spins, a current is polarised by up to 8%, one way along [0 1 3] and the other way along [0 1 −3]. Here k is in the reciprocal axes of the conventional cell.", "The remaining notes are on the crystal's structure and ground state.", "The magnetic order is undecided, since the lowest states are too close to rank with confidence.", "r²SCAN puts europium's filled 4f states too high, which often closes a gap. In that functional the crystal's electrons nearly fill whole bands, so the real one may well be a semiconductor.", "Spin–orbit coupling takes the ground state's density of states at the Fermi level from 0.36 to 0.61 per eV per atom. So large a change may come from a sharp peak, and is then unreliable.", "r²SCAN+rVV10 can choose the wrong magnetic order in a metal."]}, "run_times": {"this_property": ["r²SCAN+rVV10 single point with band energies (12 atoms, 180 k-points, bands at 125 k-points, spin-polarised): 96 s on 16 vCPUs (Intel Xeon).", "BoltzTraP2, band interpolation and Boltzmann transport for one spin (12 atoms, 9 bands, 124 irreducible k-points): 2 s on 16 vCPUs (AMD EPYC).", "r²SCAN+rVV10 single point, 6 runs (spin-polarised): from 22 s (12 atoms, 96 k-points) to 75 s (24 atoms, 48 k-points) on 16 vCPUs (Intel Xeon), summing to 4.8 min.", "Together these used 1.7 vCPU-hours."]}}